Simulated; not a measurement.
{"series": "Binding of H₃SiO₄⁻, to give Ce(III) with n × silicate, at a net charge of +3 − n", "what_changes": "the number of ligands, n", "about": "These values are gathered from the members' own records, and the series may have further members that aren't given here. A pair of members is compared in the methods that have both. The methods disagree on it if two put it in opposite orders, each by more than any stated margin, and it's otherwise too close to tell if one is within that margin. Signs are counted likewise. A percentage is null where the mean size is within the margin. Agreement between methods doesn't show that they're right.", "quantities": [{"quantity": "log₁₀ K of binding, with 12 outer waters", "methods_and_checks": ["Single points in def2-TZVPD and SMD water, with any CCSD(T) in a local approximation (DLPNO) and near its basis limit, on B3LYP-D4's structures and vibrations of the lowest forms that a learned potential proposed, at 25 °C. Any CCSD(T) has ωB97M-V's outer waters. All methods share their arrangements, which scatter by about 6 kJ/mol a solute, so small differences between members may be chance. Against 553 binding constants that were measured, or follow from measured constants, ωB97M-V's values with 12 outer waters were 2.5 powers of ten off on average (50% of their mean size), with a mean error of +1.8. The other methods' average misses were: PBE0-D3(BJ) 3.3, r²SCAN-D4 2.9, CCSD(T) 2.5 (on 131). Between like-charged cases that differ only in the ion or the ligand, the 2741 changes were off by 67% of their measured mean size, and 92% of the 1754 of a power of ten or more had the right sign. Within one oxidation state, the 2708 changes were off by 67% of their measured mean size, and 92% of the 1736 of a power of ten or more had the right sign. The check of ωB97M-V, whose marks were 2 powers of ten, 50% and 85%, was missed."], "members": [{"member": "n = 1", "note": "[Ce(H₂O)₈]³⁺ + H₃SiO₄⁻ ⇌ [Ce(H₃SiO₄)(H₂O)₇]²⁺ + H₂O.", "ωB97M-V": 5.0, "PBE0-D3(BJ)": 5.1, "r²SCAN-D4": 4.5}, {"member": "n = 2", "note": "[Ce(H₃SiO₄)(H₂O)₇]²⁺ + H₃SiO₄⁻ ⇌ [Ce(H₃SiO₄)₂(H₂O)₆]⁺ + H₂O.", "ωB97M-V": 4.0, "PBE0-D3(BJ)": 2.9, "r²SCAN-D4": 3.3}], "agreement": {"margin": 0.5, "all methods": {"on_each_member's_sign": {"agree": 2, "disagree": 0}, "on_each_pair's_order": {"agree": 1, "disagree": 0}}, "PBE0-D3(BJ) against ωB97M-V": {"on_each_member's_sign": {"agree": 2, "disagree": 0}, "on_each_pair's_order": {"agree": 1, "disagree": 0}, "mean_difference": -0.5, "mean_absolute_difference_as_percent_of_the_mean_size": 13.3, "mean_absolute_difference_in_changes_between_members_as_percent_of_their_mean_size": 120.0}, "r²SCAN-D4 against ωB97M-V": {"on_each_member's_sign": {"agree": 2, "disagree": 0}, "on_each_pair's_order": {"agree": 1, "disagree": 0}, "mean_difference": -0.6, "mean_absolute_difference_as_percent_of_the_mean_size": 13.3, "mean_absolute_difference_in_changes_between_members_as_percent_of_their_mean_size": 20.0}}}, {"quantity": "log₁₀ K of binding, with no outer waters", "methods_and_checks": ["Single points in def2-TZVPD and SMD water, with any CCSD(T) in a local approximation (DLPNO) and near its basis limit, on B3LYP-D4's structures and vibrations of the lowest forms that a learned potential proposed, at 25 °C. Each species' form was chosen by ωB97M-V, allowing for outer waters, and so needn't be its lowest without them, or in another method. Against 553 binding constants that were measured, or follow from measured constants, ωB97M-V's values with no outer waters were 9.3 powers of ten off on average (185% of their mean size), with a mean error of +9.3. The other methods' average misses were: PBE0-D3(BJ) 10.0, r²SCAN-D4 10.1, LC-ωPBE-D3(BJ) 10.4, CCSD(T) 9.1 (on 188). Between like-charged cases that differ only in the ion or the ligand, the 2741 changes were off by 121% of their measured mean size, and 93% of the 1754 of a power of ten or more had the right sign. Within one oxidation state, the 2708 changes were off by 120% of their measured mean size, and 93% of the 1736 of a power of ten or more had the right sign. The check of ωB97M-V, whose marks were 2 powers of ten, 50% and 85%, was missed."], "members": [{"member": "n = 1", "note": "[Ce(H₂O)₈]³⁺ + H₃SiO₄⁻ ⇌ [Ce(H₃SiO₄)(H₂O)₇]²⁺ + H₂O.", "ωB97M-V": 11.4, "PBE0-D3(BJ)": 12.3, "r²SCAN-D4": 12.7, "LC-ωPBE-D3(BJ)": 11.7}, {"member": "n = 2", "note": "[Ce(H₃SiO₄)(H₂O)₇]²⁺ + H₃SiO₄⁻ ⇌ [Ce(H₃SiO₄)₂(H₂O)₆]⁺ + H₂O.", "ωB97M-V": 8.9, "PBE0-D3(BJ)": 10.2, "r²SCAN-D4": 10.1, "LC-ωPBE-D3(BJ)": 9.5}], "agreement": {"margin": 0.5, "all methods": {"on_each_member's_sign": {"agree": 2, "disagree": 0}, "on_each_pair's_order": {"agree": 1, "disagree": 0}}, "PBE0-D3(BJ) against ωB97M-V": {"on_each_member's_sign": {"agree": 2, "disagree": 0}, "on_each_pair's_order": {"agree": 1, "disagree": 0}, "mean_difference": 1.1, "mean_absolute_difference_as_percent_of_the_mean_size": 10.8, "mean_absolute_difference_in_changes_between_members_as_percent_of_their_mean_size": 16.0}, "r²SCAN-D4 against ωB97M-V": {"on_each_member's_sign": {"agree": 2, "disagree": 0}, "on_each_pair's_order": {"agree": 1, "disagree": 0}, "mean_difference": 1.25, "mean_absolute_difference_as_percent_of_the_mean_size": 12.3, "mean_absolute_difference_in_changes_between_members_as_percent_of_their_mean_size": 4.0}, "LC-ωPBE-D3(BJ) against ωB97M-V": {"on_each_member's_sign": {"agree": 2, "disagree": 0}, "on_each_pair's_order": {"agree": 1, "disagree": 0}, "mean_difference": 0.45, "mean_absolute_difference_as_percent_of_the_mean_size": 4.4, "mean_absolute_difference_in_changes_between_members_as_percent_of_their_mean_size": 12.0}}}, {"quantity": "the product's shortest bond from the centre to that ligand, in Å", "methods_and_checks": ["B3LYP-D4 in C-PCM water, with no outer waters. Each species' form was chosen by ωB97M-V, allowing for outer waters, and so needn't be its lowest without them, or in another method."], "members": [{"member": "n = 1", "note": "In [Ce(H₃SiO₄)(H₂O)₇]²⁺.", "B3LYP-D4": 2.302}, {"member": "n = 2", "note": "In [Ce(H₃SiO₄)₂(H₂O)₆]⁺.", "B3LYP-D4": 2.314}]}]}